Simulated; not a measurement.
{"material": "amorphous SiO₂/largely crystalline HfO₂ with an oxide layer of 50% Be and 50% Mg, at 10.9×10¹⁴ cations/cm²", "family": "thinner and thicker dipole layers between amorphous silica and largely crystalline hafnia", "design": {"dopant": "Be", "codopant": "Mg", "share": 50, "cations": 12}, "added_cations_1e14_per_cm2": {"Be": 5.44, "Mg": 5.44}, "method": "Learned potentials made this structure. NEP89 quenched the two films, and PET-MAD relaxed them, and then, with every mass set to 25 u, melted the middle of the stack at 5000 K, held it at 3200 K for 4.5 ps, cooled it to 1400 K in 9 ps and then to 100 K, and relaxed it. r²SCAN at 500 eV (PAW, Γ point, dipole correction) then relaxed it for up to 12 steps, towards 0.12 eV/Å. Atoms tagged 0 stayed where the potentials put them, and those tagged 2 moved as one body. The undoped stacks' and crystalline oxides' values were calculated beforehand in the DFT code, with the same PAW files. A threshold shift is the vacuum step of a blank, which is the same stack with a layer of HfO₂, less this stack's. The blank's layer has as many cations as this one. What HSE06 adds to the blank is taken from a blank with eight. No cell was tested for whether bonds still join the silica to the hafnia.", "check_against_measurements": "At this dose the method failed its check. With La, Al and Y, mean shifts from the blank were 0.37 V off, where predicting no shift gives 0.29, though the three came out in the measured order. From the stack with no layer, which wasn't the check's zero, they were 0.20 V off. The measured values were interpolated or scaled from other doses, and the other elements and quantities are unchecked at this one. No measured shift was compared for Be. Measured with Mg alone, in other stacks: −0.2 V (Ritzenthaler et al., ICICDT 2015) and −0.5 V (Sato et al., VLSI Symposium 2008), both at unknown doses.", "limits": "There is no silicon channel, gate metal or fixed charge, and the layer was put at the interface by hand. The potentials have no explicit long-range electrostatics. PET-MAD's energies favour large dipoles more than r²SCAN's do, so it probably exaggerates differences between layers. The slab's free faces can set its gap. The melt's height is fixed by an assumed volume for each oxide, which the added thickness mostly repeats.", "note": "This is one small glass. Its step scatters from glass to glass by 0.6 to 1.2 V, depending on the layer, so only the mean of many is a prediction. A state's shares are as the DFT code divides it among the atoms, and another division would give other shares.", "zero_of_the_shifts": "The blank only adds HfO₂ to HfO₂, which should shift nothing, yet its vacuum step lies 0.41 ± 0.05 V from that of the stack with no layer, for an unknown cause. So the zero of these shifts is unsure by about that much, and those from the blank were mostly more negative than the measured ones. This layer's mean shift is negative from the blank and positive from the stack with no layer, so the calculation doesn't show which way it moves a threshold.", "threshold_shift_of_all_cells_V": {"mean": -0.399, "standard_error": 0.084, "cells": 128, "mean_from_the_stack_with_no_layer": 0.011}, "r2SCAN": {"vacuum_step_hafnia_less_silica_eV": -1.342, "slab_gap_eV": 4.404, "highest_filled_state_shares": {"O": 0.95, "Si": 0.04, "Hf": 0.0, "Be": 0.02, "Mg": 0.0}, "lowest_empty_state_shares": {"O": 0.4, "Si": 0.0, "Hf": 0.6, "Be": 0.0, "Mg": 0.0}, "threshold_shift_V": -0.331, "largest_force_left_eV_per_angstrom": 0.407, "dopants": {"Be": {"effective_coordination_number": 3.24, "oxygen_bond_angstrom": 1.588, "share_of_its_oxygens_on_Si": 0.53, "share_of_its_oxygens_on_Hf": 0.42}, "Mg": {"effective_coordination_number": 4.07, "oxygen_bond_angstrom": 2.024, "share_of_its_oxygens_on_Si": 0.5, "share_of_its_oxygens_on_Hf": 0.5}}, "Si_O_Si_bridges": 41, "oxygens_on_one_Si": 14, "O_O_bonds": 0}, "structure_from_the_learned_potentials": {"cell_angstrom": [10.5, 10.5, 29.0], "elements": "O O O O O Si Si O Si Si Si Si O O O O O O Si O O O Si O Si Si O Si Si O O O O O O Si O O O O Si O O O O Si Si Si O O O Si Si Si O O O O O O O Si O O O Si O O Si Si O O Hf O O O Hf Hf O O O O Hf O O Hf O O Hf O Hf O O O Hf O O O O O Hf Hf O O O O O O O Hf O O O O O O O Hf Hf Hf Hf O O O O O Hf O O Hf Hf O O Hf Hf O O Hf Hf O Hf Hf O O O Be Be O Mg O Be Be O O Mg O Be Mg O Mg Mg O O O O Be Mg O", "tags": "000111011101001011000011101100111010001100010100101011000010011110001111122112112121112111222211122221122222211211121122211122222212112112111221111111111111111111111111", "positions_angstrom": [[0.65, 7.372, 8.879], [7.923, 1.244, 9.107], [8.606, 9.774, 6.094], [3.5, 2.656, 12.06], [2.981, 9.938, 10.902], [8.106, 6.399, 10.153], [7.054, 9.508, 6.537], [7.085, 5.92, 11.386], [8.118, 2.788, 9.411], [6.181, 4.493, 11.286], [3.577, 5.791, 7.469], [3.768, 8.668, 11.526], [9.646, 9.429, 8.402], [1.666, 3.479, 5.542], [8.913, 7.784, 10.414], [0.365, 2.667, 7.64], [9.068, 3.926, 12.571], [3.579, 7.406, 10.543], [6.63, 6.561, 7.272], [2.725, 1.775, 7.164], [2.504, 6.864, 6.87], [7.392, 6.573, 8.717], [2.164, 2.076, 12.687], [1.232, 1.294, 11.607], [7.578, 10.262, 14.252], [6.426, 0.661, 8.845], [5.826, 0.628, 10.337], [9.743, 4.01, 11.096], [10.016, 9.482, 6.834], [9.395, 3.806, 5.77], [9.465, 2.682, 10.269], [9.213, 5.239, 10.175], [5.369, 8.951, 11.545], [0.58, 0.2, 6.651], [7.329, 10.294, 12.623], [1.262, 1.297, 7.654], [8.175, 3.65, 8.083], [7.003, 2.709, 5.843], [6.93, 3.488, 10.265], [4.811, 4.969, 10.603], [0.353, 3.848, 6.494], [1.536, 0.612, 9.082], [5.041, 6.431, 7.561], [5.028, 0.815, 12.825], [3.737, 4.37, 6.724], [4.355, 3.254, 15.995], [5.783, 1.675, 6.153], [3.136, 2.977, 6.158], [8.34, 1.153, 14.6], [4.432, 2.27, 5.425], [2.19, 1.147, 14.014], [7.929, 3.869, 6.496], [3.431, 5.794, 10.455], [1.525, 0.073, 10.587], [6.676, 9.743, 8.11], [6.801, 7.912, 6.367], [5.627, 1.62, 7.787], [6.175, 0.134, 5.711], [2.699, 3.444, 16.327], [0.434, 5.36, 7.11], [0.163, 8.031, 6.417], [10.162, 8.471, 9.606], [0.429, 9.377, 10.701], [6.012, 3.553, 12.639], [3.352, 8.633, 13.107], [0.928, 6.899, 7.323], [2.892, 5.455, 8.901], [7.207, 5.324, 6.385], [5.931, 10.44, 11.807], [1.385, 4.834, 12.528], [0.822, 4.2, 11.151], [2.692, 5.552, 11.916], [10.232, 2.337, 18.177], [1.534, 0.143, 21.562], [10.278, 8.248, 23.572], [6.743, 6.584, 19.954], [7.049, 8.551, 16.582], [3.282, 1.56, 22.045], [5.665, 0.812, 17.663], [10.156, 2.463, 16.158], [6.783, 0.19, 23.516], [3.466, 4.257, 19.561], [10.28, 6.808, 22.048], [5.282, 6.808, 13.746], [1.347, 6.243, 17.634], [8.312, 5.409, 19.395], [5.03, 7.923, 21.758], [8.717, 8.905, 17.647], [1.625, 10.246, 19.342], [3.319, 1.31, 19.879], [5.031, 9.396, 23.147], [8.542, 5.394, 21.562], [3.281, 0.19, 23.518], [8.528, 7.92, 21.76], [2.963, 2.656, 18.481], [1.16, 3.652, 18.78], [8.832, 6.23, 17.64], [6.777, 8.249, 23.575], [5.03, 2.674, 21.755], [6.782, 5.439, 23.517], [5.031, 4.146, 23.145], [1.736, 5.484, 19.477], [4.787, 3.097, 17.579], [10.284, 5.439, 23.522], [3.281, 5.441, 23.52], [3.282, 8.25, 23.572], [8.542, 0.143, 21.562], [1.533, 5.393, 21.563], [10.283, 0.188, 23.52], [10.353, 7.673, 18.106], [8.767, 3.517, 18.89], [8.531, 2.671, 21.76], [3.478, 7.169, 15.43], [10.268, 1.173, 19.87], [3.446, 9.377, 19.141], [1.53, 7.921, 21.761], [1.471, 8.873, 17.658], [3.498, 8.398, 17.195], [3.279, 6.81, 22.047], [6.778, 6.81, 22.048], [1.531, 9.396, 23.147], [4.145, 6.364, 17.699], [4.737, 1.88, 15.28], [5.474, 8.718, 17.761], [5.036, 0.147, 21.562], [10.283, 2.999, 23.569], [8.531, 9.394, 23.147], [6.779, 3.0, 23.571], [1.534, 2.671, 21.758], [1.533, 4.145, 23.147], [8.632, 10.271, 19.402], [3.283, 2.999, 23.571], [6.965, 9.354, 19.784], [4.971, 5.683, 19.331], [6.78, 1.561, 22.046], [10.299, 6.406, 19.82], [6.334, 10.163, 15.374], [8.534, 4.145, 23.146], [5.303, 10.273, 19.375], [6.743, 1.495, 19.886], [6.856, 2.519, 18.107], [10.282, 1.558, 22.045], [5.032, 5.396, 21.561], [3.227, 6.732, 20.011], [7.533, 3.126, 16.144], [8.668, 1.949, 15.932], [5.143, 6.219, 15.205], [6.514, 6.747, 15.963], [2.853, 5.57, 16.399], [10.352, 9.113, 19.602], [4.868, 2.382, 12.593], [5.131, 0.501, 16.169], [1.55, 1.199, 17.913], [8.074, 8.721, 14.597], [7.715, 5.177, 16.331], [8.225, 5.336, 14.416], [9.457, 5.115, 13.551], [7.576, 3.362, 13.955], [8.498, 1.148, 17.757], [1.348, 2.407, 15.262], [7.203, 6.974, 13.866], [4.735, 4.69, 15.411], [1.527, 3.447, 13.452], [0.352, 5.721, 13.371], [6.571, 4.567, 18.512], [3.963, 7.515, 13.987], [3.682, 10.448, 14.144], [3.857, 9.971, 16.032]]}, "structure_after_r2SCAN": {"cell_angstrom": [10.5, 10.5, 29.0], "elements": "O O O O O Si Si O Si Si Si Si O O O O O O Si O O O Si O Si Si O Si Si O O O O O O Si O O O O Si O O O O Si Si Si O O O Si Si Si O O O O O O O Si O O O Si O O Si Si O O Hf O O O Hf Hf O O O O Hf O O Hf O O Hf O Hf O O O Hf O O O O O Hf Hf O O O O O O O Hf O O O O O O O Hf Hf Hf Hf O O O O O Hf O O Hf Hf O O Hf Hf O O Hf Hf O Hf Hf O O O Be Be O Mg O Be Be O O Mg O Be Mg O Mg Mg O O O O Be Mg O", "tags": "000111011101001011000011101100111010001100010100101011000010011110001111122112112121112111222211122221122222211211121122211122222212112112111221111111111111111111111111", "positions_angstrom": [[0.65, 7.372, 8.879], [7.923, 1.244, 9.107], [8.606, 9.774, 6.094], [3.767, 2.712, 12.204], [3.157, 9.874, 10.603], [8.166, 6.412, 10.116], [7.054, 9.508, 6.537], [7.174, 5.94, 11.366], [8.199, 2.774, 9.405], [6.289, 4.476, 11.294], [3.577, 5.791, 7.469], [3.984, 8.672, 11.295], [9.646, 9.429, 8.402], [1.666, 3.479, 5.542], [8.957, 7.804, 10.426], [0.365, 2.667, 7.64], [9.322, 4.04, 12.452], [3.889, 7.364, 10.373], [6.63, 6.561, 7.272], [2.725, 1.775, 7.164], [2.504, 6.864, 6.87], [7.392, 6.573, 8.717], [2.373, 2.117, 12.653], [1.523, 1.264, 11.561], [7.807, 10.533, 14.063], [6.426, 0.661, 8.845], [5.788, 0.731, 10.312], [9.922, 4.071, 10.946], [10.016, 9.482, 6.834], [9.395, 3.806, 5.77], [9.606, 2.712, 10.177], [9.298, 5.279, 10.059], [5.574, 9.012, 11.438], [0.58, 0.2, 6.651], [7.481, 10.571, 12.452], [1.262, 1.297, 7.654], [8.175, 3.65, 8.083], [7.003, 2.709, 5.843], [7.081, 3.457, 10.337], [4.957, 4.9, 10.497], [0.353, 3.848, 6.494], [1.536, 0.612, 9.082], [5.041, 6.431, 7.561], [5.081, 0.731, 12.882], [3.737, 4.37, 6.724], [4.557, 3.674, 15.629], [5.783, 1.675, 6.153], [3.136, 2.977, 6.158], [8.58, 1.416, 14.422], [4.432, 2.27, 5.425], [2.326, 1.193, 13.983], [7.929, 3.869, 6.496], [3.602, 5.771, 10.38], [1.681, 0.027, 10.541], [6.676, 9.743, 8.11], [6.801, 7.912, 6.367], [5.627, 1.62, 7.787], [6.175, 0.134, 5.711], [2.926, 3.766, 16.02], [0.434, 5.36, 7.11], [0.163, 8.031, 6.417], [10.207, 8.497, 9.614], [0.543, 9.364, 10.7], [6.198, 3.665, 12.706], [3.417, 8.65, 12.814], [0.928, 6.899, 7.323], [2.892, 5.455, 8.901], [7.207, 5.324, 6.385], [6.0, 10.543, 11.764], [1.573, 4.873, 12.402], [0.998, 4.316, 10.987], [2.908, 5.587, 11.855], [10.514, 2.803, 17.891], [1.844, 0.583, 21.227], [10.588, 8.689, 23.237], [7.044, 7.032, 19.612], [7.345, 8.792, 16.362], [3.591, 2.0, 21.71], [5.87, 1.231, 17.37], [10.367, 2.868, 15.9], [7.092, 0.63, 23.182], [3.781, 4.688, 19.213], [10.589, 7.248, 21.714], [5.503, 7.207, 13.678], [1.628, 6.702, 17.345], [8.6, 5.841, 19.094], [5.339, 8.363, 21.423], [9.001, 9.344, 17.356], [1.9, 10.707, 19.016], [3.587, 1.751, 19.549], [5.34, 9.836, 22.812], [8.851, 5.835, 21.228], [3.59, 0.631, 23.183], [8.837, 8.361, 21.426], [3.27, 3.091, 18.145], [1.467, 4.09, 18.458], [9.105, 6.684, 17.339], [7.086, 8.689, 23.24], [5.34, 3.114, 21.42], [7.092, 5.879, 23.182], [5.34, 4.586, 22.811], [2.038, 5.909, 19.155], [5.069, 3.519, 17.178], [10.593, 5.88, 23.187], [3.59, 5.881, 23.185], [3.591, 8.691, 23.238], [8.851, 0.583, 21.228], [1.842, 5.833, 21.228], [10.592, 0.629, 23.185], [10.633, 8.135, 17.832], [9.063, 3.974, 18.559], [8.84, 3.112, 21.425], [3.384, 7.715, 15.197], [10.572, 1.61, 19.54], [3.708, 9.802, 18.891], [1.84, 8.361, 21.427], [1.727, 9.343, 17.389], [3.722, 8.737, 16.975], [3.589, 7.251, 21.712], [7.088, 7.25, 21.714], [1.84, 9.836, 22.813], [4.422, 6.711, 17.32], [5.004, 2.366, 14.821], [5.742, 9.057, 17.503], [5.345, 0.587, 21.227], [10.592, 3.439, 23.235], [8.841, 9.835, 22.812], [7.088, 3.44, 23.236], [1.843, 3.112, 21.423], [1.843, 4.585, 22.812], [8.897, 10.711, 19.091], [3.592, 3.439, 23.237], [7.258, 9.767, 19.477], [5.268, 6.131, 18.991], [7.089, 2.002, 21.712], [10.592, 6.839, 19.512], [6.61, 10.442, 15.222], [8.844, 4.585, 22.812], [5.578, 10.662, 19.065], [7.071, 1.881, 19.558], [7.089, 2.925, 17.791], [10.592, 1.998, 21.711], [5.341, 5.836, 21.226], [3.529, 7.175, 19.658], [7.789, 3.465, 15.891], [8.92, 2.207, 15.78], [5.572, 6.474, 15.026], [6.823, 6.959, 15.81], [3.018, 5.973, 16.021], [10.626, 9.556, 19.328], [5.015, 2.405, 13.049], [5.383, 0.77, 15.906], [1.833, 1.649, 17.536], [8.296, 8.978, 14.378], [8.137, 5.492, 16.046], [8.472, 5.644, 14.14], [9.703, 5.294, 13.353], [7.876, 3.508, 13.791], [8.769, 1.565, 17.431], [1.602, 2.485, 15.214], [7.45, 7.24, 13.521], [4.779, 5.148, 15.075], [1.639, 3.482, 13.307], [0.613, 5.845, 13.231], [6.832, 4.929, 18.297], [4.075, 7.69, 13.82], [3.635, 10.307, 13.98], [4.106, 10.346, 15.852]]}, "run_times": ["melt and quench of 2 cells with the learned potential PET-MAD, 64 runs (168 atoms): 2,767 to 6,503 s each on 4 vCPUs (AMD EPYC, Intel Xeon).", "r²SCAN relaxation, 128 runs (168 atoms): 121 to 727 s each on 16 vCPUs (AMD EPYC, Intel Xeon).", "HSE06 single point, 4 runs (168 atoms): 395 to 955 s each on 16 vCPUs (AMD EPYC, Intel Xeon)."]}